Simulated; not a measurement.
{"formula": "Hf3TiBi2P2", "space_group": "P3m1", "property": "relaxed structure and formation energy", "method": {"name": "r²SCAN", "program": "dft", "known_error": "On compounds other than oxides and halides in our tests, it missed measured formation enthalpies by 0.06 eV per atom and volumes by 1.6% on average. Its competing phases and elements may have used any of our builds. Put on one zero, their energies agreed within 0.13 meV per atom in nine of ten, but about one magnetic run in fifty ended in another state."}, "notes": ["A learned potential took the relaxation's first steps, and DFT finished it. No distortion of lower symmetry was looked for, except any that an order of spins or orbitals brings, so the crystal may be unstable against one.", "The hull is built from a list of measured and predicted phases of these elements, in the same method. Most of those were relaxed by a learned potential and then loosely by DFT, which in a few left the potential's cell as it was.", "In our tests the cohesive energies of 22 transition metals missed by 0.4 eV per atom on average, and a compound carries its elements' errors in proportion.", "Without spin–orbit coupling, which lowers free atoms of Tl, Pb, Bi and Po, the cohesive energy is too high.", "The states at the Fermi level are averaged over about 0.1 eV.", "A label such as Hf1 counts that element's sites, in the structure's order.", "Our list of phases has no other structure of this formula, so none was compared."], "values": {"formation_energy_eV_per_atom": -0.896, "energy_above_hull_meV_per_atom": 16, "cohesive_energy_eV_per_atom": 5.28, "band_gap_eV": 0.0, "states_at_fermi_level_per_eV_per_atom": 0.26, "unenhanced_sommerfeld_coefficient_mJ_per_K2_per_mol_of_atoms": 0.61, "density_g_per_cm3": 10.69, "volume_Å3_per_atom": 20.65, "magnetic_order": "none", "formation_energy_with_spin_orbit_eV_per_atom": -0.886, "band_gap_with_spin_orbit_eV": 0.0, "states_at_fermi_level_with_spin_orbit_per_eV_per_atom": 0.24, "dimensions_of_bonding": 3, "is_polar": true, "nearest_neighbours_Å": {"Ti–P": 2.48, "Hf–P": 2.56, "Ti–Bi": 2.91, "Hf–Bi": 3.0}, "neighbours": {"Hf1": "3 P at 2.57 Å, 3 Bi at 3.00 Å, 3 Ti at 3.33 Å and 6 Hf at 3.80 Å", "Hf2 and Hf3": "3 P at 2.56 Å, 3 Bi at 3.00 to 3.02 Å and 9 Hf at 3.44 to 3.80 Å", "Ti": "3 P at 2.48 Å, 3 Bi at 2.91 Å and 3 Hf at 3.33 Å", "Bi1": "3 Ti at 2.91 Å and 3 Hf at 3.02 Å", "Bi2": "6 Hf at 3.00 Å [trigonal prism]", "P1": "6 Hf at 2.56 Å [PHf₆ octahedron, angles 84 to 96°]", "P2": "3 Ti at 2.48 Å and 3 Hf at 2.57 Å [PTi₃Hf₃ octahedron, angles 82 to 100°]"}, "shortest_distances_of_other_pairs_Å": {"Ti–Ti": 3.8, "Bi–Bi": 3.8}, "lowest_mixture_of_other_formulas": [{"formula": "Hf2BiP", "space_group": "P6_3/mmc", "share_of_atoms": 0.5, "formation_energy_eV_per_atom": -0.914, "structure_is_by_analogy": true}, {"formula": "HfTiP", "space_group": "Pnma", "share_of_atoms": 0.375, "formation_energy_eV_per_atom": -1.214, "structure_is_from": "OQMD"}, {"formula": "Bi", "share_of_atoms": 0.125}], "energy_above_that_mixture_meV_per_atom": 16}, "structure": {"cell": {"a": 3.797, "c": 13.231}, "sites": [["Hf", "1a", 0, 0, 0], ["Hf", "1a", 0, 0, 0.3092], ["Hf", "1b", "1/3", "2/3", 0.5097], ["Ti", "1b", "1/3", "2/3", 0.8109], ["Bi", "1a", 0, 0, 0.6662], ["Bi", "1b", "1/3", "2/3", 0.1549], ["P", "1c", "2/3", "1/3", 0.4094], ["P", "1c", "2/3", "1/3", 0.8992]], "relaxed_in": "r²SCAN", "before_relaxation": {"source": "a calculated one from the Open Quantum Materials Database", "space_group": "P3m1", "cell": {"a": 3.799, "c": 13.334}, "sites": [["Hf", "1a", 0, 0, 0], ["Hf", "1a", 0, 0, 0.31], ["Hf", "1b", "1/3", "2/3", 0.5097], ["Ti", "1b", "1/3", "2/3", 0.8133], ["Bi", "1a", 0, 0, 0.6681], ["Bi", "1b", "1/3", "2/3", 0.1551], ["P", "1c", "2/3", "1/3", 0.4098], ["P", "1c", "2/3", "1/3", 0.8996]]}}, "notes_on_the_results": {"notes": ["The values with spin–orbit coupling rest on a further run, with no atom moved. All the others leave it out. The coupling's change in the states at the Fermi level is only rough, above all near a band's edge, since its tetrahedra aren't corrected for the bands' curvature.", "Through its 3 P, Hf1 shares edges with 3 Ti, and corners with 6 Hf (Hf–P–Hf 95°) and 3 Ti. Through their 3 P, Hf2 and Hf3 each share edges with 3 Hf, and corners with 9 Hf (Hf–P–Hf 96 to 180°). Through its 3 P, Ti shares edges with 3 Hf, and corners with 3 Hf and 6 Ti (Ti–P–Ti 100°). That count leaves out Bi.", "The formation energy is relative to hcp Hf, ω-Ti (lower in r²SCAN than its usual form), rhombohedral Bi and black P (measured enthalpies usually start from red P or else from white P, which lies higher).", "No lower state came from starting with parallel or opposed spins.", "It has no gap, as the valence and conduction bands overlap, by at least 0.66 eV.", "With spin–orbit coupling it has no gap, as the valence and conduction bands overlap by at least 0.55 eV. Without it there is none, as they overlap by at least 0.66 eV. The two overlaps come from different k-points, so a change in them needn't all be the coupling's."]}, "run_times": {"relaxation_and_ground_state": ["The learned potential PET-MAD, first guess at the structure, which DFT may not use (8 atoms): 12 s on 4 vCPUs (AMD EPYC).", "r²SCAN single point, 8 runs (8 atoms): from 10 s (72 k-points, spin-polarised) to 28 s (676 k-points) on 4 vCPUs (Intel Xeon), summing to 2.2 min.", "r²SCAN single point, 3 runs (16 atoms, spin-polarised, light settings): from 9 s (144 k-points) to 53 s (150 k-points) on 16 vCPUs, summing to 83 s.", "r²SCAN relaxation (8 atoms, 300 k-points, 5 steps): 7 s on 16 vCPUs (AMD EPYC).", "r²SCAN single point with band energies, 2 runs (8 atoms, 324 k-points): 18 s (bands at 178 k-points) and 23 s (bands at 576 k-points) on 16 vCPUs.", "r²SCAN single point with band energies, 2 runs (8 atoms, 324 k-points): 16 s (bands at 20 k-points) and 23 s (bands at 41 k-points) on 4 vCPUs (Intel Xeon).", "r²SCAN single point with density of states (8 atoms, 144 k-points, 1,152-point k-mesh for the density of states): 24 s on 4 vCPUs (Intel Xeon).", "r²SCAN+SOC single point with density of states (8 atoms, 144 k-points, 1,152-point k-mesh for the density of states): 28 s on 16 vCPUs (Intel Xeon).", "r²SCAN+SOC single point with band energies (8 atoms, 144 k-points, bands at 11 k-points): 8 s on 16 vCPUs (AMD EPYC).", "Together these used 58 vCPU-minutes."]}}